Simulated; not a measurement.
{"material": "amorphous La₅₈Hf₄₂ oxide", "family": "amorphous high-κ oxides", "design": {"base": "Hf", "second": "La", "second_percent": 58, "third": null, "third_percent": 0, "fourth": null, "fourth_percent": 0, "nitrogen": 0}, "nominal_atomic_percent": {"Hf": 15.5, "La": 21.4, "O": 63.1}, "method": "One cell of this glass, which learned potentials quenched from the melt and DFT then relaxed. One cell's values scatter about the glass's. Springs kept the hot anions from pairing. So fast a quench leaves more disorder than a real glass has, and the composition may really crystallise or unmix. VASP then calculated the cells in r²SCAN+rVV10 at one k-point, without spin. A cell counts as relaxed if no force is over 0.15 eV/Å. A learned potential proposes how the ions follow a strain or a field, and directions in which it slides are pinned. That can leave one cell's modulus a fifth too high. The moduli are Voigt's averages, an upper bound. Neighbours are counted within 1.32 times the cation's usual distance to its three nearest anions, and their means are over the cations. The mean bond length averages each kind of bond's median. The formation energy is from the elements' crystals and molecules, whose runs had their own cutoff and k-meshes, with no correction. The electrons' responses are plain r²SCAN's. The spectrum is of independent electrons on a finer mesh, with the empty bands raised by HSE06's shift. Tauc's line is fitted where α is 30,000 to 200,000 per cm, and no gap is given where it ends well below the cells' lowest transitions. The index is at 633 nm, from ε∞ in a finite field, with that spectrum's dispersion.", "check_against_measurements": {"summary": "Against measurements on dense films and bulk glasses of oxides and oxynitrides, this method's mean error, and its root-mean-square error in a change, were: density 1% low and 5% (45 cases); Young's modulus 18% low and 21% (29 cases); index 1% high and 3% (34 cases); dielectric constant κ 3% low and 37% (76 cases); Tauc gap 13% low and 23% (31 cases, and 1 with no value). Over amorphous materials of all sorts, they were 1% high and 2% for 50 bond lengths, and 1% high and 13% for 53 coordination numbers. No formation energy or thermal conductivity was compared.", "properties": {"density": {"bar": "met", "least_change_taken_as_resolved": "12%"}, "Young's modulus": {"bar": "missed, with an error in a change of 21% (23% among films), against a bar of 11% and 64% for predicting no change", "least_change_taken_as_resolved": "26%"}, "refractive index": {"bar": "missed, with an error in a change of 4.1% among films, against a bar of 3.5% and 19% for predicting no change", "least_change_taken_as_resolved": "7%"}, "dielectric constant κ": {"bar": "missed, with an error in a change of 37% (45% among films), against a bar of 15% and 90% for predicting no change", "least_change_taken_as_resolved": "57%"}, "Tauc gap": {"bar": "missed, with an error in a change of 23%, against a bar of 9% and 39% for predicting no change", "least_change_taken_as_resolved": "26%"}, "mean bond length": {"bar": "missed, with an error in a change of 2.7% among films, against a bar of 2% and 22% for predicting no change", "least_change_taken_as_resolved": "4%"}, "mean coordination number": {"bar": "missed, with an error in a change of 13% (15% among films), against a bar of 10% and 69% for predicting no change", "least_change_taken_as_resolved": "17%"}}}, "known_limit": "In the comparison with measurements, five of nine films with much La or Zr had a calculated κ of 1.6 to 1.8 times the measured one, though two of LaLuO₃ had a third too little. So a rise in κ that comes from adding either may not be real.", "atoms_in_the_cell": {"Hf": 16, "La": 22, "O": 65}, "density_g_per_cm3": 7.69, "youngs_modulus_gpa": 95.504, "mean_coordination": 6.763, "mean_bond_length_angstrom": 2.352, "formation_energy_ev_per_atom": -3.762, "static_dielectric_constant": 23.76, "refractive_index": 2.099, "tauc_gap_ev": 5.164, "bulk_modulus_gpa": 104.948, "shear_modulus_gpa": 35.416, "electronic_dielectric_constant": 4.273, "hse06_gap_between_levels_at_gamma_ev": 4.662, "failures": [], "structure_from_the_learned_potential": {"cubic_cell_side_angstrom": 11.5, "positions_angstrom": {"Hf": [[1.94, 4.887, 0.178], [7.922, 1.491, 0.259], [1.516, 3.246, 2.982], [6.327, 7.446, 4.354], [3.263, 8.82, 0.867], [9.459, 10.211, 0.777], [0.693, 4.7, 5.633], [6.096, 0.967, 9.252], [9.356, 1.1, 8.784], [10.156, 4.573, 1.368], [9.407, 5.475, 4.249], [3.879, 5.298, 5.508], [4.333, 6.145, 1.62], [10.907, 6.723, 10.356], [0.517, 7.816, 6.257], [7.088, 2.884, 6.482]], "La": [[6.282, 3.76, 3.103], [6.482, 10.364, 6.664], [0.243, 1.793, 11.27], [2.658, 6.939, 8.927], [6.186, 10.185, 2.086], [7.97, 7.108, 0.962], [2.564, 3.083, 8.546], [5.786, 8.965, 10.202], [0.817, 7.078, 2.797], [0.826, 9.99, 10.579], [10.006, 4.368, 8.083], [3.265, 9.032, 4.88], [3.96, 1.432, 5.164], [4.019, 1.659, 0.692], [6.888, 6.593, 7.536], [2.966, 10.745, 8.148], [0.338, 0.983, 6.152], [9.375, 1.681, 3.482], [6.08, 4.357, 10.555], [9.502, 9.114, 4.497], [0.806, 10.965, 2.906], [9.417, 9.226, 8.669]], "O": [[6.309, 5.532, 1.27], [5.321, 3.797, 5.595], [2.594, 1.291, 7.143], [9.33, 5.366, 11.247], [1.925, 0.392, 9.998], [5.617, 6.59, 9.523], [0.174, 2.096, 3.997], [11.233, 11.28, 0.816], [10.149, 8.607, 11.06], [4.954, 7.03, 5.974], [0.638, 3.239, 7.021], [1.365, 9.194, 1.236], [4.958, 5.852, 3.607], [8.961, 2.165, 7.094], [10.656, 6.996, 4.814], [2.467, 3.697, 4.832], [3.345, 5.07, 7.44], [4.109, 4.534, 0.262], [5.162, 10.725, 8.743], [4.573, 2.138, 2.958], [2.898, 6.78, 0.098], [10.56, 2.606, 9.441], [4.0, 10.623, 1.4], [1.01, 5.393, 9.831], [7.619, 9.344, 0.293], [9.485, 6.724, 8.884], [9.238, 0.138, 10.699], [9.538, 2.544, 0.94], [9.67, 6.332, 2.37], [10.306, 11.329, 4.587], [7.55, 8.214, 2.947], [1.944, 1.588, 1.891], [2.195, 3.065, 10.823], [6.497, 2.741, 0.893], [3.195, 7.757, 2.636], [5.945, 1.447, 7.154], [3.222, 9.112, 10.255], [5.243, 8.022, 0.97], [7.406, 2.203, 4.612], [7.801, 11.328, 8.357], [0.093, 4.763, 3.582], [7.485, 8.369, 5.756], [0.37, 6.02, 7.148], [7.668, 2.2, 9.834], [0.467, 3.667, 1.188], [2.24, 8.606, 7.095], [8.866, 3.986, 2.947], [8.248, 0.117, 1.848], [5.439, 9.284, 4.095], [10.23, 9.362, 2.38], [10.486, 8.959, 6.709], [10.101, 4.372, 5.74], [2.514, 5.008, 2.21], [7.458, 4.383, 7.814], [4.792, 2.421, 9.708], [10.815, 11.341, 8.276], [0.188, 6.11, 0.695], [4.328, 10.712, 6.166], [6.185, 0.284, 11.187], [0.565, 8.039, 9.321], [2.048, 6.351, 5.136], [7.163, 8.718, 8.405], [2.128, 11.497, 4.726], [0.916, 8.891, 4.464], [7.536, 5.789, 4.829]]}}, "structure_relaxed_by_dft": {"cubic_cell_side_angstrom": 11.45, "positions_angstrom": {"Hf": [[1.929, 4.868, 0.17], [7.883, 1.45, 0.335], [1.851, 3.121, 2.911], [6.305, 7.444, 4.351], [3.245, 8.799, 0.851], [9.447, 10.124, 0.8], [0.619, 4.547, 5.438], [6.116, 0.956, 9.2], [9.345, 1.086, 8.797], [10.189, 4.554, 1.415], [9.306, 5.514, 4.204], [3.827, 5.309, 5.479], [4.298, 6.136, 1.604], [10.884, 6.667, 10.284], [0.527, 7.712, 6.253], [7.079, 2.868, 6.412]], "La": [[6.177, 3.759, 3.094], [6.433, 10.287, 6.626], [0.221, 1.774, 11.258], [2.783, 6.931, 8.944], [6.192, 10.106, 2.06], [7.939, 7.014, 0.918], [2.461, 3.189, 8.502], [5.799, 8.956, 10.162], [0.766, 7.093, 2.774], [0.807, 9.946, 10.467], [9.965, 4.334, 7.981], [3.258, 9.002, 4.88], [3.924, 1.478, 5.248], [3.85, 1.484, 0.485], [6.791, 6.526, 7.491], [2.959, 10.711, 8.152], [0.354, 0.954, 6.141], [9.428, 1.84, 3.541], [6.044, 4.296, 10.508], [9.493, 9.144, 4.501], [0.849, 10.887, 2.853], [9.374, 9.132, 8.61]], "O": [[6.252, 5.462, 1.272], [5.306, 3.793, 5.57], [2.587, 1.331, 7.166], [9.332, 5.307, 11.204], [2.128, 0.363, 10.179], [5.522, 6.566, 9.481], [0.355, 2.32, 4.122], [11.187, 11.172, 0.772], [10.123, 8.529, 10.99], [4.887, 7.096, 5.935], [0.568, 3.183, 6.96], [1.345, 9.132, 1.18], [4.917, 5.859, 3.607], [8.926, 2.08, 7.052], [10.525, 7.024, 4.81], [2.505, 3.723, 4.909], [3.423, 5.103, 7.45], [4.06, 4.609, 0.135], [5.144, 10.685, 8.715], [3.921, 2.507, 2.928], [2.847, 6.801, 0.122], [10.534, 2.614, 9.401], [3.986, 10.6, 1.421], [1.074, 5.352, 9.748], [7.625, 9.261, 0.263], [9.445, 6.665, 8.832], [9.184, 0.14, 10.701], [9.526, 2.507, 1.025], [9.626, 6.348, 2.324], [10.35, 11.374, 4.494], [7.508, 8.146, 2.913], [1.804, 1.411, 1.779], [2.196, 3.031, 10.776], [6.387, 2.616, 0.992], [3.197, 7.775, 2.64], [5.948, 1.434, 7.106], [3.251, 9.066, 10.19], [5.224, 7.999, 0.96], [7.314, 2.138, 4.522], [7.797, 11.261, 8.333], [11.446, 4.832, 3.453], [7.514, 8.319, 5.736], [0.247, 5.864, 6.994], [7.663, 2.186, 9.854], [0.558, 3.621, 1.224], [2.26, 8.537, 7.077], [8.715, 4.047, 2.885], [8.24, 0.069, 1.9], [5.51, 9.361, 4.162], [10.247, 9.25, 2.378], [10.51, 8.984, 6.684], [9.937, 4.232, 5.577], [2.537, 5.018, 2.199], [7.418, 4.33, 7.787], [4.777, 2.384, 9.648], [10.87, 11.283, 8.413], [0.202, 6.063, 0.665], [4.274, 10.689, 6.193], [6.175, 0.223, 11.126], [0.567, 7.981, 9.215], [1.978, 6.302, 5.101], [7.114, 8.646, 8.347], [2.145, 0.029, 4.713], [0.915, 8.853, 4.48], [7.434, 5.756, 4.846]]}}, "run_times": ["melt and quench on the learned potential PET-MAD-S 1.6, 3 runs (103 atoms): 5,199 to 12,039 s each on 4 vCPUs (Intel Xeon).", "r²SCAN+rVV10 relaxation in VASP, 6 runs (100 to 103 atoms): 554 to 1,811 s each on 16 vCPUs (AMD EPYC, Intel Xeon).", "r²SCAN response to a field in VASP, 4 runs (103 atoms): 1,911 to 3,280 s each on 16 vCPUs (AMD EPYC, Intel Xeon).", "r²SCAN+rVV10 force constants in VASP, 4 runs (103 atoms): 1,433 to 2,779 s each on 16 vCPUs (AMD EPYC, Intel Xeon).", "r²SCAN+rVV10 elastic constants in VASP, 6 runs (100 to 103 atoms): 1,703 to 3,362 s each on 16 vCPUs (AMD EPYC, Intel Xeon).", "HSE06 levels in VASP, 4 runs (103 atoms): 433 to 660 s each on 16 vCPUs (AMD EPYC, Intel Xeon).", "r²SCAN optical spectrum in VASP, 4 runs (103 atoms): 1,077 to 1,917 s each on 16 vCPUs (AMD EPYC, Intel Xeon).", "melt and quench on the learned potential PET-MAD-S 1.6 (with VASP's single points, to correct its pressure), 3 runs (100 to 103 atoms): 4,587 to 7,165 s each on 4 vCPUs (Intel Xeon)."]}